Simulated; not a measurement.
{"formula": "Ti4NbMn", "space_group": "C2/m", "property": "optical response and colour of a metal", "method": {"name": "r²SCAN", "program": "dft", "known_error": "In our tests on 21 metals, its reflectance near 633 nm missed the measured one by 4 percentage points in the median, but by 19 to 28 in copper, TiN and AuAl₂, and in an earlier test by 38 in VN."}, "notes": ["The spectrum is that of independent particles, without local fields or spin–orbit coupling. The free electrons' damping isn't calculated, but taken as 0.1 eV. The transitions between bands are smeared by 0.1 eV, and their lifetimes, which would smooth peaks and dips, are left out.", "A reflectance is a flat surface's at normal incidence, and the colour is that of its mirror reflection in daylight. They and ε are means over polarisations. The film is free-standing and has that mean ε, and the sunlight is AM1.5G. The sphere is far smaller than the wavelength, and a value for a range is a mean over photon energy.", "The lowest plasmon is taken as the first energy at which ε₁ rises through zero with an ε₂ under 2, or under 5 if that zero is sharp. The strongest peak of energy loss can lie far higher. Over 8 eV ε₁ often grazes zero, so the plasmon can be many eV wide, and another zero could have counted. Its energy hasn't been tested against measurement."], "structure": {"cell": {"a": 9.399, "b": 4.455, "c": 5.493, "beta": 124.09}, "sites": [["Ti", "4i", 0.2971, 0, 0.6577], ["Ti", "4i", 0.3516, 0, 0.1955], ["Nb", "2a", 0, 0, 0], ["Mn", "2c", 0, 0, 0.5]], "relaxed_in": "r²SCAN", "starting_structure": "a guess, made by putting other elements into a known structure and scaling its cell"}, "values": {"unscreened_plasma_energy_of_free_electrons_eV": 3.08, "least_unscreened_plasma_energy_over_polarisations_eV": 2.8, "polarisation_of_plasmon_and_onset": "in the direction in which the crystal conducts best", "lowest_plasmon_eV": 9.77, "interband_onset_eV": null, "reflectance_percent": {"450 nm": 59, "550 nm": 57, "633 nm": 57, "650 nm": 57}, "permittivity_at_633_nm": {"ε1": 3.0, "ε2": 27}, "interband_ε2": {"0.5 eV": 101, "0.75 eV": 49, "1 eV": 44, "1.25 eV": 35, "1.5 eV": 31, "2 eV": 27, "3 eV": 19, "5 eV": 9.8}, "colour_CIELAB": {"L*": 80, "a*": 0, "b*": -1, "C*": 1}, "sunlight_absorbed_by_an_opaque_piece_percent": 39, "daylight_through_a_10_nm_film_percent": 16, "width_of_hyperbolic_range_eV": 0.0, "absorption_of_a_small_sphere_in_water_um2_per_um3": {"400 to 700 nm": 11, "700 to 1350 nm": 4.1}, "mean_interband_ε2_from_800_to_2500_nm": 46}, "ground_state": {"method": "r²SCAN", "program": "dft", "energy_above_hull_meV_per_atom": 52, "magnetic_order": "none"}, "notes_on_the_results": {"notes": ["The free electrons' plasma energy is 3.08 eV (3.2 at 4° from c, 3.2 along b and 2.8 nearly perpendicular to the bc plane). The plasmon is given for light polarised in the direction in which the crystal conducts best. That polarisation's ε₁ first rises through zero at 1.47 eV, but with an ε₂ of 29 that is too damped to count as a plasmon. The lowest zero that is sharp, or has little loss, is the plasmon at 9.77 eV.", "Up to 8 eV, the mean ε₂ of the transitions between bands has a local peak of 4.5 at 7.4 eV. For light polarised in the direction in which the crystal conducts best, the ε₂ of the transitions between bands is already over 1 at 0.3 eV, the lowest energy that is looked at, so no onset is given. A clear window, in which it stays under 1 just above the plasmon, is looked for only where the plasmon lies under 5 eV.", "At 633 nm, depending on the polarisation, the reflectance runs from 55 to 58%, a contrast of 3 points.", "The absorption of a small sphere of it in water has no strong, clear peak between 0.5 and 5 eV, but rises to 43 μm² per μm³ by 5 eV. The sphere's plasmon needs ε₁ near −3.5 and a small ε₂.", "From 0.76 eV to 1.82 eV, ε₁ is negative for one polarisation and positive for another, and that is the widest of several such stretches. But to count as hyperbolic it has to be larger in size than ε₂ in both, and no such range is 0.05 eV wide. Within that stretch it comes nearest at 1.19 eV, where ε is −10 + 38i at 8° from c and 8.3 + 37i nearly perpendicular to the bc plane."]}, "run_times": {"this_property": ["r²SCAN single point with independent-particle optics (6 atoms, 640 k-points, 320-point k-mesh for the optics, 99 bands, k·p interpolation between the k-points): 1.7 min on 4 vCPUs (AMD EPYC)."]}}